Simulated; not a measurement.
{"formula": "AcOCl", "space_group": "P4/nmm", "property": "band gap under pressure", "method": {"name": "r²SCAN, from cells of slightly less and more volume with the shape and atoms relaxed, at 0 K", "program": "dft", "known_error": "In our tests of r²SCAN on nine mostly stiff crystals without moments, the gap's dE/d ln V was on average 1.0 eV from the measured one and its dE/dP 7 meV per GPa, though a soft crystal's error per GPa can be many times that."}, "notes": ["The slopes leave out spin–orbit coupling, which can change them.", "The remaining notes are on the crystal's structure and ground state.", "The gap in r²SCAN is typically 20 to 30% too narrow, by our tests."], "structure": {"origin_choice": 2, "cell": {"a": 4.258, "c": 7.138}, "sites": [["Ac", "2c", 0.25, 0.25, 0.1775], ["O", "2a", 0.75, 0.25, 0], ["Cl", "2c", 0.25, 0.25, 0.632]], "relaxed_in": "r²SCAN", "starting_structure": "a measured one from the Crystallography Open Database"}, "values": {"gap_slope_with_pressure_meV_per_GPa": -62.5, "gap_slope_with_log_volume_eV": 4.4, "least_direct_gap_slope_with_log_volume_eV": 4.04, "hydrostatic_bulk_modulus_GPa": 70.4}, "ground_state": {"method": "r²SCAN", "program": "dft", "energy_above_hull_meV_per_atom": 0, "band_gap_eV": 4.84, "band_gap_with_spin_orbit_eV": 4.82, "magnetic_order": "none"}, "notes_on_the_results": {"notes": ["With 2% less and more volume (steps of 0.02 in ln V), and the shape and atoms relaxed, the pressure changes by +1.49 and −1.32 GPa, which is a bulk modulus of 70.4 GPa. Each 1% of volume changes a by 0.26% and c by 0.48%.", "The r²SCAN gap changes by −87 meV when squeezed and by +88 meV when stretched, so dE/d ln V is 4.40 eV and dE/dP is −62.5 meV per GPa.", "The least direct gap changes by −80 meV when squeezed and by +81 meV when stretched, so its dE/d ln V is 4.04 eV and its dE/dP is −57.3 meV per GPa."]}, "run_times": {"this_property": ["r²SCAN relaxation in a fixed cell, 5 runs (6 atoms, 294 k-points): from 19 s (1 step) to 61 s (4 steps) on 4 vCPUs (Intel Xeon), summing to 3.4 min.", "r²SCAN single point with band energies, 3 runs (6 atoms, 64 k-points): from 9 s (bands at 26 k-points) to 15 s (bands at 44 k-points) on 4 vCPUs (Intel Xeon), summing to 36 s.", "Together these used 16 vCPU-minutes."]}}